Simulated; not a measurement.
{"formula": "Sr2ZnNpS5", "space_group": "Cmc2_1", "property": "refractive index and optical absorption", "method": {"name": "r²SCAN by independent particles, moved to HSE06's gap, without excitons, local fields, phonons or spin–orbit coupling", "program": "dft", "known_error": "We have no test on magnets, and in our tests on 54 other crystals with direct gaps over 1.2 eV, it missed the refractive index measured below the gap by 3% on average."}, "notes": ["In a magnet one shift for all transitions is crude, and those within an ion's own shell, which colour many such crystals, are missing. With Np, spin–orbit coupling could lower the edge by anything from almost nothing to about 1.2 eV, and no value from this spectrum is corrected for that. If p, d or f levels of Np form a band edge, spin–orbit coupling mixes them, which can brighten a weak or forbidden transition, though not one that parity forbids, and can shrink the spread between polarisations. r²SCAN misplaces the f levels of Np, so the transitions from or to them are unreliable.", "Spin–orbit coupling, which is left out, splits a partly filled f shell, and may change the gap and this spectrum markedly.", "The onsets share the error of HSE06's gap. We have no test on such magnets, and in our tests on four magnetic dioxides of actinides HSE06 missed the measured gap by 0.3 eV on average.", "The remaining notes are on the crystal's structure and ground state.", "A partly filled 5f shell has several states in r²SCAN, and a calculation can end in one that is up to 0.1 eV per atom above the lowest, with another gap and another ranking of the magnetic orders.", "The ground state's moments on neptunium are the spins alone, without the orbital moments that spin–orbit coupling brings. The real moments on neptunium, and their order, may be quite different, or they may vanish.", "r²SCAN puts the filled 5f levels of neptunium too high and the empty ones too low, so the real gap may be much wider than r²SCAN's.", "With spin–orbit coupling a gap in r²SCAN is usually too narrow, so it needn't be nearer the real one than the gap without.", "r²SCAN can choose the wrong magnetic order, or give one to a crystal that really has none."], "caution": "The crystal's structure or ground state is in some doubt; see the notes after the results.", "values": {"refractive_index_at_long_wavelengths": 2.3, "electronic_permittivity": 5.27, "refractive_index_at_589_nm": 2.42, "refractive_index_at_589_nm_by_polarisation": {"along a": 2.48, "along b": 2.43, "along c": 2.35}, "birefringence_at_long_wavelengths": 0.097, "birefringence_at_589_nm": 0.134, "abbe_number": null, "onset_of_direct_absorption_at_1_per_μm_eV": 2.63, "onset_above_band_gap_eV": 0.28, "onset_of_direct_absorption_at_10_per_μm_eV": 3.6, "direct_absorption_at_589_nm_per_μm": 0, "efficiency_of_an_ideal_solar_cell_0.5_μm_thick_by_direct_absorption_percent": 8.5}, "structure": {"cell": {"a": 4.026, "b": 17.343, "c": 12.432}, "sites": [["Sr", "4a", 0, 0.107, 0], ["Sr", "4a", 0, 0.1222, 0.3605], ["Zn", "4a", 0, 0.4462, 0.2468], ["Np", "4a", 0, 0.2047, 0.6624], ["S", "4a", 0, 0.0496, 0.6469], ["S", "4a", 0, 0.2899, 0.0157], ["S", "4a", 0, 0.309, 0.3103], ["S", "4a", 0, 0.3561, 0.6763], ["S", "4a", 0, 0.4976, 0.9099]], "relaxed_in": "r²SCAN", "starting_structure": "a calculated one from the Alexandria database"}, "ground_state": {"method": "r²SCAN", "program": "dft", "energy_above_hull_meV_per_atom": 17, "magnetic_order": "antiferromagnetic", "kind_of_order_is_decided_in_this_method": false}, "notes_on_the_results": {"notes": ["Every transition is moved up by 1.27 eV, which makes the least direct gap 2.54 eV, as in HSE06. The band gap in HSE06 is 2.35 eV, and without phonons nothing is absorbed between the two.", "The transition across r²SCAN's least direct gap is forbidden or nearly so: its Kane energy 2|p|²/m is under 0.01 eV. The first transition at that point whose mean Kane energy is 1 eV or more lies 2.06 eV higher.", "Some polarisation reaches 1 per μm at 2.61 eV, and at 2.91 eV all of them do, a spread of 0.30 eV. By axis, it is first reached at 2.64 eV along a, 2.91 eV along b and 2.61 eV along c. In between, the strongest absorption falls back to 1.4 per μm, at 2.71 eV.", "Up to 10 eV, the mean ε₂, smoothed by 0.1 eV, has peaks of 0.91 at 2.9 eV and 7.5 at 8.1 eV.", "The mean index rises by 0.1493 from 656 to 486 nm, for an Abbe number of 9.5, which doesn't count, since the crystal absorbs at or near those wavelengths.", "Sunlight (AM1.5G) offers 8.2 mA/cm² above the band gap of 2.35 eV, of which a film 500 nm thick on a mirror, with no reflection at its front, absorbs 4.5 by direct transitions. With only the radiative loss of a perfect absorber with that gap, a film's efficiency would be 8.5%.", "The remaining notes are on the crystal's structure and ground state.", "The magnetic order is undecided, since the lowest states are too close to rank with confidence.", "The gap depends on the order: in r²SCAN and on the same k-points, another state, with a net moment of 3.0 μB per formula unit, has a gap that is 0.10 eV narrower.", "The ground state's band edges weren't searched for again with spin–orbit coupling, so its gap with that may be too wide."]}, "run_times": {"this_property": ["HSE06 single point with band energies, 2 runs (36 atoms, 10 k-points, bands at 8 k-points, spin-polarised): 21 to 22 min each on 32 vCPUs (Intel Xeon).", "PBEsol+U single point, with its SCF unconverged (36 atoms, 4 k-points, spin-polarised): 2.8 min on 4 vCPUs (Intel Xeon).", "PBEsol+U single point, 2 runs (36 atoms, 4 k-points, spin-polarised): 71 s to 5.5 min each on 4 vCPUs (Intel Xeon).", "PBEsol+U search for the lowest filling of the orbitals (36 atoms, 4 k-points, spin-polarised, light settings): 5.7 min on 16 vCPUs (Intel Xeon).", "r²SCAN single point with independent-particle optics, 2 runs (36 atoms, 60 k-points, spin-polarised): 7.0 min (1 k-point for the optics, 141 empty bands) and 1.7 h (247 empty bands, k·p interpolation between the k-points) on 16 vCPUs (Intel Xeon).", "Together these used 55 vCPU-hours."]}}